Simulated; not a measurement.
{"formula": "SrGa4Te7", "space_group": "Pmn2_1", "property": "relaxed structure and formation energy", "method": {"name": "r²SCAN+rVV10", "program": "dft"}, "notes": ["A learned potential took the relaxation's first steps, and DFT finished it. No distortion of lower symmetry was looked for, except any that an order of spins or orbitals brings, so the crystal may be unstable against one.", "The values with spin–orbit coupling rest on a further run, with no atom moved. All the others leave it out.", "The hull is built from a list of measured and predicted phases of these elements, in the same method. Most of those were relaxed by a learned potential and then loosely by DFT, which in a few left the potential's cell as it was.", "A label such as Ga1 counts that element's sites, in the structure's order.", "Our list of phases has no other structure of this formula, so none was compared.", "The gap in r²SCAN+rVV10 is typically 20 to 30% too narrow, by our tests.", "With spin–orbit coupling a gap in r²SCAN+rVV10 is usually too narrow, so it needn't be nearer the real one than the gap without."], "caution": "Some of these results are doubtful; see the notes after them.", "structure": {"cell": {"a": 16.67, "b": 7.031, "c": 6.813}, "sites": [["Sr", "2a", 0, 0.1027, 0], ["Ga", "4b", 0.1224, 0.6558, 0.2625], ["Ga", "4b", 0.2502, 0.8311, 0.7729], ["Te", "2a", 0, 0.8406, 0.4113], ["Te", "4b", 0.1118, 0.6997, 0.883], ["Te", "4b", 0.1126, 0.3046, 0.3808], ["Te", "4b", 0.2398, 0.1925, 0.882]], "relaxed_in": "r²SCAN+rVV10", "before_relaxation": {"source": "a guess, made by putting other elements into a known structure and scaling its cell", "space_group": "Pmn2_1", "cell": {"a": 16.853, "b": 7.112, "c": 6.897}, "sites": [["Sr", "2a", 0, 0.1017, 0], ["Ga", "4b", 0.1217, 0.6581, 0.2593], ["Ga", "4b", 0.2499, 0.8289, 0.7743], ["Te", "2a", 0, 0.8364, 0.4028], ["Te", "4b", 0.1132, 0.7088, 0.8858], ["Te", "4b", 0.1142, 0.309, 0.3671], ["Te", "4b", 0.2447, 0.1863, 0.8855]]}}, "values": {"formation_energy_eV_per_atom": -0.618, "energy_above_hull_meV_per_atom": 52, "cohesive_energy_eV_per_atom": 3.25, "band_gap_eV": 1.45, "gap_is_direct": false, "least_direct_gap_eV": 1.47, "density_g_per_cm3": 5.24, "volume_Å3_per_atom": 33.27, "magnetic_order": "none", "formation_energy_with_spin_orbit_eV_per_atom": -0.611, "band_gap_with_spin_orbit_eV": 1.27, "least_direct_gap_with_spin_orbit_eV": 1.29, "dimensions_of_bonding": 3, "is_polar": true, "nearest_neighbours_Å": {"Ga–Te": 2.59, "Sr–Te": 3.35}, "neighbours": {"Sr": "7 Te (5 at 3.35 to 3.50 and 2 at 4.13 Å) [1 more Te at 4.41 Å]", "Ga1 and Ga2": "4 Te at 2.59 to 2.67 Å [GaTe₄ tetrahedron, angles 102 to 125°]", "Te1, Te2 and Te3": "2 Ga at 2.59 to 2.62 Å (102 to 106° apart) and 1 Sr at 3.35 to 3.50 Å", "Te4": "3 Ga (1 at 2.65, 1 at 2.66 and 1 at 2.67 Å) and 1 Sr at 4.13 Å"}, "lowest_mixture_of_other_formulas": [{"formula": "SrGa2Te4", "space_group": "Cccm", "share_of_atoms": 0.583, "formation_energy_eV_per_atom": -0.876, "structure_is_from": "the Materials Project"}, {"formula": "Ga2Te3", "space_group": "Cc", "share_of_atoms": 0.417, "formation_energy_eV_per_atom": -0.382, "structure_is_from": "the Materials Project"}], "energy_above_that_mixture_meV_per_atom": 52}, "notes_on_the_results": {"notes": ["Through its 7 Te, Sr shares edges with 6 Ga, and corners with 4 Ga. Through its 4 Te, Ga1 shares an edge with 1 Sr, and corners with 2 Sr and 5 Ga (Ga–Te–Ga 102 to 106°). Through its 4 Te, Ga2 shares edges with 2 Sr, and corners with 6 Ga (Ga–Te–Ga 102 to 106°).", "The formation energy is relative to fcc Sr (ferromagnetic in r²SCAN+rVV10, unlike the real metal; the moments lower that metal by about 8 meV per Sr atom), α-Ga and trigonal Te.", "No moments survive from a start with parallel spins.", "The band gap is indirect, from a point near k = (0.33, 0, 0) to a point near k = (0, 0.08, 0). At their nearest, the two edges' k-points lie 0.14 Å⁻¹ apart. The least direct gap lies at Γ. Here k is in the reciprocal axes of the conventional cell.", "Its band edges weren't searched for again with spin–orbit coupling, so its gap with that may be too wide."], "on_the_method": {"known_error": "On compounds with a large volume per atom in our tests, it missed measured formation enthalpies by 0.06 eV per atom and volumes by 1.7% on average. Its competing phases and elements may have used any of our builds. Put on one zero, their energies agreed within 0.13 meV per atom in nine of ten, but about one magnetic run in fifty ended in another state."}}, "run_times": {"relaxation_and_ground_state": ["The learned potential PET-MAD, first guess at the structure, which DFT may not use (24 atoms): 13 s on 4 vCPUs (Intel Xeon).", "r²SCAN+rVV10 single point, 2 runs (24 atoms): 22 s (60 k-points) and 25 s (18 k-points, spin-polarised) on 16 vCPUs (AMD EPYC).", "r²SCAN+rVV10 single point (24 atoms, 8 k-points): 16 s on 4 vCPUs (AMD EPYC).", "r²SCAN+rVV10 relaxation (24 atoms, 18 k-points, 6 steps): 26 s on 16 vCPUs (AMD EPYC).", "r²SCAN+rVV10 single point with band energies, 3 runs (24 atoms, 18 k-points): from 23 s (bands at 18 k-points) to 57 s (bands at 36 k-points) on 16 vCPUs, summing to 1.8 min.", "r²SCAN+rVV10+SOC single point with band energies (24 atoms, 8 k-points, bands at 14 k-points): 60 s on 16 vCPUs (AMD EPYC).", "Together these used 66 vCPU-minutes."]}}